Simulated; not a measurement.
{"formula": "TiV2Ga", "space_group": "Ama2", "property": "plasma frequency and Fermi velocity", "method": {"name": "r²SCAN", "program": "The DFT code and BoltzTraP2 26.3.1", "known_error": "In our tests on 28 metals, its plasma frequencies missed the measured ones by 13% in the median and were mostly too high, most of all in the magnets Fe and FeSn, at 1.7 and 2.6 times the measured."}, "notes": ["BoltzTraP2 interpolated the bands from 249 irreducible k-points. The sums over the Fermi surface are at 300 K, without spin–orbit coupling, averaged over magnetic domains. The plasma frequency is Drude's, unscreened. All electrons are taken to have one mean free path λ, which isn't calculated. Correlations that make electrons heavier are left out.", "These are the figures of the magnetic order that is given, and can change much with that order.", "The remaining notes are on the crystal's structure and ground state.", "r²SCAN can give a metal moments that are too large, or that the real one lacks, and can choose the wrong order."], "caution": "The crystal's structure or ground state is in some doubt; see the notes after the results.", "values": {"plasma_frequency_eV": 1.77, "rms_fermi_velocity_1e5_m_per_s": 1.5, "resistivity_times_mean_free_path_1e-16_ohm_m2": 25.6, "lowest_plasma_frequency_eV": 1.66, "highest_plasma_frequency_eV": 1.86, "resistivity_times_mean_free_path_along_best_axis_1e-16_ohm_m2": 23.5, "resistivity_times_mean_free_path_along_worst_axis_1e-16_ohm_m2": 28.2}, "structure": {"cell": {"a": 4.871, "b": 6.969, "c": 6.968}, "sites": [["Ti", "4b", 0.25, 0.129, 0], ["V", "4a", 0, 0, 0.3784], ["V", "4b", 0.25, 0.3786, 0.2544], ["Ga", "4b", 0.25, 0.2476, 0.6262]], "relaxed_in": "r²SCAN", "starting_structure": "a calculated one from the Open Quantum Materials Database"}, "ground_state": {"method": "r²SCAN", "program": "dft", "energy_above_hull_meV_per_atom": 44, "magnetic_order": "antiferromagnetic"}, "notes_on_the_results": {"notes": ["The plasma frequency is 1.86 eV along c, 1.80 along a and 1.66 along b, with a root mean square of 1.77. On their own k-mesh, these sums have 0.79 states per eV and atom at the Fermi level.", "The resistivity times λ is 23.5 × 10⁻¹⁶ Ω m² along c, 25.5 along a and 28.2 along b, with a harmonic mean of 25.6.", "The remaining notes are on the crystal's structure and ground state.", "In its magnetic order, a distortion strains the crystal by up to 1.6% and shifts atoms by up to 0.05 Å, which is averaged out in the structure that is given."]}, "run_times": {"this_property": ["r²SCAN single point with band energies, 3 runs (16 atoms, 396 k-points, spin-polarised): from 59 s (bands at 105 k-points) to 1.8 min (bands at 320 k-points) on 16 vCPUs (AMD EPYC), summing to 4.5 min.", "BoltzTraP2, band interpolation and Boltzmann transport, 2 runs (16 atoms, 22 bands): 6 s (105 irreducible k-points) and 6 s (249 irreducible k-points) on 4 vCPUs (Intel Xeon).", "Together these used 73 vCPU-minutes."]}}